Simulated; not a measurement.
{"formula": "HfSn2", "space_group": "P6_222", "property": "Raman spectrum", "method": {"name": "harmonic modes at Γ, from force constants by perturbation theory in r²SCAN", "program": "The DFT code, with our own scripts for the modes and their symmetries", "known_error": "In our tests on 8 metals, half of 23 measured Raman lines were met within 2.1%, but three were 13 to 15% off."}, "notes": ["The lines' areas aren't calculated.", "The k-points can move a metal's low modes far: in our tests a denser mesh raised one by half in one metal, and made a large imaginary one real in another.", "The values leave out spin–orbit coupling."], "caution": "Some of these results are doubtful; see the notes after them.", "values": {"lines_allowed_by_symmetry": 9, "strongest_line_cm-1": null, "strongest_line_percent_of_area": null, "strongest_line_efficiency_1e-9_per_cm_per_sr": null, "total_efficiency_1e-9_per_cm_per_sr": null, "lines": [{"frequency_cm-1": 80, "symmetry": "E1", "kinetic_energy_and_motion": "Sn 60%, Hf 40%"}, {"frequency_cm-1": 95, "symmetry": "E2", "kinetic_energy_and_motion": "Hf 60%, Sn 40%"}, {"frequency_cm-1": 99, "symmetry": "E1", "kinetic_energy_and_motion": "Sn 71%, Hf 29%"}, {"frequency_cm-1": 122, "symmetry": "E2", "kinetic_energy_and_motion": "Sn 74%, Hf 26%"}, {"frequency_cm-1": 123, "symmetry": "E1", "kinetic_energy_and_motion": "Hf 58%, Sn 42%"}, {"frequency_cm-1": 147, "symmetry": "A1", "kinetic_energy_and_motion": "Sn 100%"}, {"frequency_cm-1": 148, "symmetry": "E1", "kinetic_energy_and_motion": "Sn 70%, Hf 30%"}, {"frequency_cm-1": 161, "symmetry": "E2", "kinetic_energy_and_motion": "Sn 91%"}, {"frequency_cm-1": 172, "symmetry": "E2", "kinetic_energy_and_motion": "Sn 95%"}], "optical_modes_by_where_symmetry_allows_them": {"Raman": "A1 + 4E2", "infrared": "2A2", "Raman and infrared": "4E1", "neither Raman nor infrared": "3B1 + 2B2"}}, "structure": {"cell": {"a": 5.505, "c": 7.637}, "sites": [["Hf", "3c", 0.5, 0, 0], ["Sn", "6i", 0.1673, 0.3346, 0]], "relaxed_in": "r²SCAN", "starting_structure": "a calculated one from the Materials Project"}, "ground_state": {"method": "r²SCAN", "program": "dft", "energy_above_hull_meV_per_atom": 0, "magnetic_order": "none"}, "notes_on_the_results": {"notes": ["In r²SCAN the crystal has no gap, so any laser would be in resonance.", "A separate calculation of its harmonic spectrum, by frozen waves, found no imaginary mode at its own wavevectors."]}, "run_times": {"this_property": ["r²SCAN DFPT Γ-point phonons with their ground state (9 atoms, 567 k-points): 19 min on 16 vCPUs (AMD EPYC)."]}}